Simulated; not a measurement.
{"formula": "Ca2Ni2Ge3", "space_group": "Cmcm", "property": "plasma frequency and Fermi velocity", "method": {"name": "r²SCAN", "program": "The DFT code and BoltzTraP2 26.3.1", "known_error": "In our tests on 28 metals, its plasma frequencies missed the measured ones by 13% in the median and were mostly too high, most of all in the magnets Fe and FeSn, at 1.7 and 2.6 times the measured."}, "notes": ["BoltzTraP2 interpolated the bands from 1018 irreducible k-points. The sums over the Fermi surface are at 300 K, without spin–orbit coupling. The plasma frequency is Drude's, unscreened. All electrons are taken to have one mean free path λ, which isn't calculated. Correlations that make electrons heavier are left out."], "values": {"plasma_frequency_eV": 2.71, "rms_fermi_velocity_1e5_m_per_s": 3.32, "resistivity_times_mean_free_path_1e-16_ohm_m2": 24.1, "lowest_plasma_frequency_eV": 2.0, "highest_plasma_frequency_eV": 3.26, "resistivity_times_mean_free_path_along_best_axis_1e-16_ohm_m2": 18.3, "resistivity_times_mean_free_path_along_worst_axis_1e-16_ohm_m2": 38.0}, "structure": {"cell": {"a": 4.194, "b": 17.524, "c": 6.811}, "sites": [["Ca", "4c", 0, 0.0579, 0.25], ["Ca", "4c", 0, 0.8411, 0.25], ["Ni", "8f", 0, 0.3041, 0.5582], ["Ge", "4c", 0, 0.2273, 0.25], ["Ge", "8f", 0, 0.4348, 0.0677]], "relaxed_in": "r²SCAN", "starting_structure": "a calculated one from the Alexandria database"}, "ground_state": {"method": "r²SCAN", "program": "dft", "energy_above_hull_meV_per_atom": 100, "magnetic_order": "none"}, "notes_on_the_results": {"notes": ["The plasma frequency is 3.26 eV along a, 2.73 along c and 2.00 along b, with a root mean square of 2.71. On their own k-mesh, these sums have 0.46 states per eV and atom at the Fermi level.", "The resistivity times λ is 18.3 × 10⁻¹⁶ Ω m² along a, 22.9 along c and 38.0 along b, with a harmonic mean of 24.1."]}, "run_times": {"this_property": ["r²SCAN single point with band energies, 7 runs (14 atoms, 200 k-points): from 9 s (bands at 80 k-points) to 95 s (bands at 1,018 k-points) on 16 vCPUs, summing to 4.1 min.", "BoltzTraP2, band interpolation and Boltzmann transport, 4 runs (14 atoms): from 2 s (7 bands, 80 irreducible k-points) to 7 s (8 bands, 1,018 irreducible k-points) on 4 vCPUs (AMD EPYC), summing to 15 s.", "Together these used 66 vCPU-minutes."]}}